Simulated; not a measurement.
{"formula": "Cs2ZnGe3Se8", "space_group": "P2_12_12_1", "property": "relaxed structure and ground state", "method": {"name": "r²SCAN", "program": "VASP 6.6.1", "in_general": "The crystal is relaxed with density functional theory in VASP, a plane-wave PAW code, using r²SCAN, a meta-GGA functional, with spin. DFT starts from a learned potential's guess (PET-MAD or PET-OMat) where that lies near the starting structure, and from the starting structure too where the guess goes far. A few collinear magnetic orders are tried wherever a moment survives, and the relaxation keeps the starting symmetry unless such an order lowers it. All this is at 0 K, for perfectly ordered crystals, without zero-point energy, spin–orbit coupling, a Hubbard U or long-range dispersion forces. VASP gives the energies, forces and stresses, and our own optimiser moves the atoms and the cell, with the stress corrected for the finite cutoff."}, "structure": {"cell": {"a": 7.634, "b": 13.046, "c": 17.853}, "sites": [["Cs", "4a", 0.2431, 0.1964, 0.35], ["Cs", "4a", 0.2465, 0.1263, 0.9457], ["Zn", "4a", 0.01, 0.995, 0.6512], ["Ge", "4a", 0.0115, 0.5234, 0.3477], ["Ge", "4a", 0.2342, 0.549, 0.6799], ["Ge", "4a", 0.2371, 0.5537, 0.0178], ["Se", "4a", 0.0015, 0.9061, 0.0467], ["Se", "4a", 0.0033, 0.9106, 0.26], ["Se", "4a", 0.0151, 0.1088, 0.7621], ["Se", "4a", 0.0191, 0.1071, 0.5386], ["Se", "4a", 0.2328, 0.3726, 0.6399], ["Se", "4a", 0.2389, 0.1257, 0.1511], ["Se", "4a", 0.2386, 0.3752, 0.8456], ["Se", "4a", 0.2402, 0.3772, 0.0568]], "relaxed_in": "r²SCAN", "starting_structure": "a measured one from the Crystallography Open Database", "before_relaxation": {"space_group": "P2_12_12_1", "cell": {"a": 7.576, "b": 12.619, "c": 17.654}, "sites": [["Cs", "4a", 0.2452, 0.1851, 0.3484], ["Cs", "4a", 0.2486, 0.1255, 0.9464], ["Zn", "4a", 0.0125, 0.9973, 0.6516], ["Ge", "4a", 0.0114, 0.5195, 0.3476], ["Ge", "4a", 0.2362, 0.549, 0.679], ["Ge", "4a", 0.2377, 0.5607, 0.0168], ["Se", "4a", 0.003, 0.8973, 0.0482], ["Se", "4a", 0.0045, 0.9037, 0.2612], ["Se", "4a", 0.0162, 0.1115, 0.7648], ["Se", "4a", 0.0212, 0.1159, 0.5392], ["Se", "4a", 0.2362, 0.367, 0.6411], ["Se", "4a", 0.2372, 0.1281, 0.1502], ["Se", "4a", 0.2383, 0.3751, 0.8447], ["Se", "4a", 0.241, 0.379, 0.0536]]}}, "values": {"volume_Å3_per_atom": 31.75, "density_g_per_cm3": 4.41, "formation_energy_eV_per_atom": -0.768, "cohesive_energy_eV_per_atom": 3.25, "band_gap_eV": 1.77, "least_direct_gap_eV": 1.77, "magnetic_order": "none"}, "measured": ["Measured at an unlisted temperature: a = 7.576 Å, b = 12.619 Å and c = 17.654 Å (Morris et al., Chemistry of Materials, 2013; COD 4001807). The relaxed volume is 5.3% larger. In the measured cell, the relaxed fractional coordinates put every atom within 0.15 Å of its measured place. One Cs atom's nearest Cs in the measured crystal lies at 4.28 Å, and in the relaxed one those two lie 4.54 Å apart. Either the calculation or the measurement may be at fault, since published coordinates are often much less sure than the cell."], "notes_on_the_results": {"notes": ["Relaxed Cs₂ZnGe₃Se₈: space group P2_12_12_1, 56 atoms in the primitive cell, 31.75 Å³ per atom, 4.41 g/cm³", "Neighbours: Cs1 has 10 Se at 3.67 to 4.45 Å and 5 Ge at 4.43 to 4.74 Å [1 more Se at 4.66 Å]. Cs2 has 9 Se at 3.67 to 3.90 Å. Zn has 4 Se at 2.46 to 2.49 Å [ZnSe₄ tetrahedron, angles 101 to 114°]. Ge1, Ge2 and Ge3 have 4 Se at 2.30 to 2.43 Å [GeSe₄ tetrahedron, angles 96 to 117°]. Se1 and Se8 have 2 Ge at 2.38 to 2.43 Å (83 to 102° apart) and 3 Cs at 3.77 to 4.23 Å. Se2 has 2 Ge at 2.38 and 2.42 Å (101° apart) and 3 Cs (1 at 3.86, 1 at 3.90 and 1 at 4.45 Å). Se3 and Se6 have 1 Ge at 2.30 to 2.33 Å, 1 Zn at 2.47 to 2.48 Å (Ge–Se–Zn 98 to 106°) and 2 Cs at 3.67 to 3.84 Å. Se4 has 1 Ge at 2.31 Å, 1 Zn at 2.49 Å (Ge–Se–Zn 99°) and 3 Cs (1 at 3.87, 1 at 3.90 and 1 at 3.95 Å). Se5 has 2 Ge at 2.39 and 2.41 Å (83° apart) and 2 Cs at 3.85 and 4.00 Å. Se7 has 1 Ge at 2.32 Å, 1 Zn at 2.46 Å (Ge–Se–Zn 106°) and 1 Cs at 3.71 Å. The shortest Ge–Ge distance is 3.20 Å and Zn–Ge 3.61 Å.", "Formation energy: −0.768 eV per atom, from bcc Cs (space group Im-3m), hcp Zn (space group P6_3/mmc), Ge (space group Fd-3m) and trigonal Se (space group P3_121).", "Magnetism: no moments survive from a start with parallel spins.", "Band gap (r²SCAN): 1.77 eV, direct, at Γ."]}, "run_times": {"this_calculation": ["The learned potential PET-MAD, first guess at the structure, which DFT may not use (56 atoms): 11 s on 4 vCPUs (Intel Xeon).", "VASP, r²SCAN single point, 2 runs (56 atoms): 26 min (4 k-points, spin-polarised, light settings) and 27 min (12 k-points) on 16 vCPUs (AMD EPYC).", "The learned potential PET-OMat, finite-difference Hessian to precondition DFT's relaxation (56 atoms): 24 s on 4 vCPUs (AMD EPYC).", "VASP, r²SCAN relaxation (56 atoms, 4 k-points, 4 steps): 45 min on 16 vCPUs (AMD EPYC).", "VASP, r²SCAN single point with band energies (56 atoms, 6 k-points, bands at 39 k-points): 1.7 h on 16 vCPUs (AMD EPYC).", "Together these used 53 vCPU-hours."]}}